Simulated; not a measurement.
{"formula": "NdSmO2Cl2", "space_group": "P4mm", "property": "relaxed structure and formation energy", "method": {"name": "r²SCAN", "program": "our DFT code", "known_error": "On compounds of trivalent lanthanides with 4f in the core in our tests, it missed measured volumes by 1.5% and five formation enthalpies by 0.1 eV per atom on average. Its competing phases and elements may have used any of our builds. Put on one zero, their energies agreed within 0.13 meV per atom in nine of ten, but about one magnetic run in fifty ended in another state."}, "notes": ["A learned potential took the relaxation's first steps, and DFT finished it. No distortion of lower symmetry was looked for, except any that an order of spins or orbitals brings, so the crystal may be unstable against one.", "The hull is built from a list of measured and predicted phases of these elements, in the same method. Most of those were relaxed by a learned potential and then loosely by DFT, which in a few left the potential's cell as it was.", "A label such as Cl1 counts that element's sites, in the structure's order.", "Our list of phases has no other structure of this formula, so none was compared.", "Nd and Sm are calculated as trivalent, with their 4f electrons held in the core, so those moments and levels are left out. Their PAW files are pslibrary's, regenerated with an added f projector that was set by agreement with VASP.", "Holding 4f in the core leaves false steps in formation energy from one lanthanide to the next. In our tests against measurement, and relative to La₂O₃, the sesquioxides in plain r²SCAN are bound too weakly by 0.4 eV for each Pr, 0.25 for Nd and 0.1 for Sm, and too strongly by up to 0.1 for Tb to Er and 0.2 for Tm. Gd's and Lu's, with 4f in the valence, are 0.15 and 0.2 too weak on that scale. The steps are smaller in alloys. The energy above the hull mostly cancels these steps. A frozen 4f shell overstates the lanthanides' contraction. In our r²SCAN tests against measured cells, insulators' volumes were typically 2% too large with Pr or Nd and 1 to 2% too small with Dy to Tm, against 0.5% too large with Y, La or Lu. Sm's empty 4f level may really lie below the conduction band, and narrow the gap.", "The gap in r²SCAN is usually too narrow, unless a real 4f level lies inside it."], "values": {"formation_energy_eV_per_atom": -3.407, "energy_above_hull_meV_per_atom": 2, "band_gap_eV": 5.25, "gap_is_direct": true, "least_direct_gap_eV": 5.25, "density_g_per_cm3": 6.03, "volume_Å3_per_atom": 18.23, "magnetic_order_without_4f_moments": "none", "dimensions_of_bonding": 3, "is_polar": true, "nearest_neighbours_Å": {"Sm–O": 2.31, "Nd–O": 2.34, "Nd–Cl": 3.08, "Sm–Cl": 3.09}, "neighbours": {"Nd": "4 O at 2.34 Å and 5 Cl (1 at 3.08 and 4 at 3.14 Å) [1 more Cl at 3.69 Å]", "Sm": "4 O at 2.31 Å and 5 Cl (1 at 3.09 and 4 at 3.15 Å) [1 more Cl at 3.68 Å]", "O": "2 Sm at 2.31 Å and 2 Nd at 2.34 Å", "Cl1": "1 Nd at 3.08 Å and 4 Sm at 3.15 Å", "Cl2": "1 Sm at 3.09 Å and 4 Nd at 3.14 Å"}, "shortest_distances_of_other_pairs_Å": {"Nd–Sm": 3.68}, "lowest_mixture_of_other_formulas": [{"formula": "NdOCl", "space_group": "P4/nmm", "share_of_atoms": 0.5, "formation_energy_eV_per_atom": -3.391, "structure_is_from": "the Materials Project"}, {"formula": "SmOCl", "space_group": "P4/nmm", "share_of_atoms": 0.5, "formation_energy_eV_per_atom": -3.427, "structure_is_from": "the Materials Project"}], "energy_above_that_mixture_meV_per_atom": 2}, "structure": {"cell": {"a": 4.018, "c": 6.775}, "sites": [["Nd", "1a", 0, 0, 0], ["Sm", "1b", 0.5, 0.5, 0.3457], ["O", "2c", 0.5, 0, 0.1775], ["Cl", "1a", 0, 0, 0.5451], ["Cl", "1b", 0.5, 0.5, 0.8019]], "relaxed_in": "r²SCAN", "before_relaxation": {"source": "a calculated one from the Open Quantum Materials Database", "space_group": "P4mm", "cell": {"a": 4.021, "c": 6.751}, "sites": [["Nd", "1a", 0, 0, 0], ["Sm", "1b", 0.5, 0.5, 0.3469], ["O", "2c", 0.5, 0, 0.1777], ["Cl", "1a", 0, 0, 0.547], ["Cl", "1b", 0.5, 0.5, 0.8022]]}}, "notes_on_the_results": {"notes": ["Through its 4 O and 5 Cl, Nd shares faces with 4 Nd, edges with 8 Sm, and corners with 4 Nd. Through its 4 O and 5 Cl, Sm shares faces with 4 Sm, edges with 8 Nd, and corners with 4 Sm.", "The formation energy is relative to double hcp Nd, rhombohedral Sm, O₂ molecules and Cl₂ molecules.", "No moments survive from a start with parallel spins.", "The band gap is direct, at Γ."]}, "run_times": {"relaxation_and_ground_state": ["The learned potential PET-OMat, first guess at the structure, which DFT may not use (6 atoms): 8 s on 4 vCPUs (AMD EPYC).", "Our DFT code, r²SCAN single point, 2 runs (6 atoms): 8 s (96 k-points, spin-polarised) and 10 s (384 k-points) on 4 vCPUs (Intel Xeon).", "Our DFT code, r²SCAN relaxation (6 atoms, 96 k-points, 5 steps): 10 s on 4 vCPUs (Intel Xeon).", "Our DFT code, r²SCAN single point with band energies, 3 runs (6 atoms, 96 k-points): from 7 s (bands at 13 k-points) to 11 s (bands at 78 k-points) on 4 vCPUs (Intel Xeon), summing to 26 s.", "Together these used 4.1 vCPU-minutes."]}}